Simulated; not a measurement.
{"formula": "CuAlSeS", "space_group": "I2_12_12_1", "property": "point defect", "of": {"defect": "S vacancy"}, "method": {"name": "r²SCAN supercell at one k-point, searched from several starting structures in PBEsol, corrected for its size, and set against HSE06's band edges", "program": "VASP 6.6.1, with our DFT code for the band edges and the permittivity, and pydefect 0.10.1 for the correction", "known_error": "Seven anion vacancies' levels were 0.6 eV from measured ones on average; formation energies were 0.5 eV off for Schottky and Frenkel pairs, nearly all in halides, and a like calculation of neutral oxygen vacancies was 0.8 eV off."}, "notes": ["Charges from +2 to −4 were calculated, in a supercell of 48 atoms whose images lie 10.2 Å apart. There, at one mean-value k-point, away from Γ, VASP relaxed 21 defect structures with PBEsol, and then, with r²SCAN, the best at each charge that the defect held. A relaxation stops, often at its first step in the second functional, once it is predicted to gain under 4 meV more in the first or 8 meV in the second, and that gain is counted. One that runs out of steps may have up to 50 meV left. The size correction (after Kumagai and Oba) uses a static permittivity of 8.3 to 8.6 by axis.", "The remaining notes are on the crystal's structure and ground state.", "r²SCAN puts Cu's and Ag's filled d levels too high, so such a compound's gap is typically 0.6 to 1.1 eV too narrow, and can close."], "caution": "Some of these results are doubtful; see the notes after them.", "structure": {"cell": {"a": 5.447, "b": 5.436, "c": 10.765}, "sites": [["Cu", "4c", 0, 0.25, 0.1395], ["Al", "4c", 0, 0.25, 0.6297], ["Se", "4b", 0.25, 0.4978, 0], ["S", "4a", 0.2614, 0, 0.25]], "relaxed_in": "r²SCAN", "starting_structure": "a calculated one from the Materials Project"}, "values": {"host_band_gap_eV": 2.62, "stable_charges": [2, 0, -1, -2], "transition_levels": [{"charges": "+2/0", "above_valence_band_eV": 0.51, "below_conduction_band_eV": 2.12}, {"charges": "0/-1", "above_valence_band_eV": 1.93, "below_conduction_band_eV": 0.7}, {"charges": "-1/-2", "above_valence_band_eV": 2.37, "below_conduction_band_eV": 0.25}], "formation_energy_with_fermi_level_at_valence_band_top_eV": {"+2": 1.11, "0": 2.13, "-1": 4.06, "-2": 6.43, "-3": 9.92}, "formation_energy_with_fermi_level_in_mid_gap_eV": 2.13, "growth_for_these_energies": {"favours_the_defect": "most", "chemical_potentials_from_elements_at_0_K_eV": {"S": -1.43}, "in_equilibrium_with": ["the phases into which the crystal would decompose, in its place", "elemental Cu", "solid CuAlS₂ from the Materials Project", "solid CuAlSe₂ from the Materials Project", "solid CuAl₅Se₈ (structure by analogy)"]}, "opposite_growth": {"chemical_potentials_from_elements_at_0_K_eV": {"S": -0.43}, "in_equilibrium_with": ["the phases into which the crystal would decompose, in its place", "elemental Se", "solid CuAlS₂ from the Materials Project", "solid CuAlSe₂ from the Materials Project"], "adds_to_formation_energy_eV": 0.99}, "unpaired_electrons": {"+2": 0, "0": 0, "-1": 1, "-2": 0}, "capture_of_a_carrier": {"charge_before": -1, "captures": "hole", "zero_phonon_line_eV": 1.93, "relaxation_energy_eV": 0.23, "mean_phonon_energy_meV": 27, "huang_rhys_factor": 8.2, "classical_barrier_to_nonradiative_capture_eV": 3.21, "emission_peak_if_radiative_eV": 1.7, "emission_width_at_300_K_eV": 0.27}}, "ground_state": {"method": "r²SCAN", "program": "our DFT code", "energy_above_hull_meV_per_atom": 9, "magnetic_order": "none"}, "notes_on_the_results": {"notes": ["Aligned by the mean electrostatic potential, HSE06's valence-band top lies 0.76 eV below r²SCAN's, and its conduction-band bottom 0.04 eV above r²SCAN's, whose gap is 1.83 eV with the supercell's settings. Unless it is said below, a deep level stays put while those edges move, so its depth changes by that edge's shift.", "The level (+2/0) takes more than one electron at once (negative U), and there the charge +1 lies 1.07 eV higher.", "At a charge of +2, one Al atom nearby moves 1.2 Å away from the site, and then has 1 S at 2.22 Å and 2 Se at 2.32 to 2.36 Å, while one other Al atom moves 1.2 Å away from the site. At a charge of 0, one Cu atom nearby moves 1.0 Å towards the site, and then has 1 Cu at 2.42 Å, 2 Se at 2.53 to 2.66 Å and 2 Al at 2.68 to 2.74 Å, while one other Cu atom moves 1.0 Å towards the site. At a charge of −1, with one unpaired electron and 69% of the atoms' spin on two Cu, two Al and two Se, one Cu atom nearby moves 1.1 Å towards the site, and then has 1 Cu at 2.37 Å, 2 Se at 2.54 to 2.77 Å and 2 Al at 2.59 to 2.65 Å, while one other Cu atom moves 1.1 Å towards the site. At a charge of −2, one Cu atom nearby moves 1.7 Å, into the empty site, and then has 2 Al at 2.33 to 2.40 Å and 1 Cu at 2.42 Å, while one other Cu atom moves 1.0 Å.", "These energies put the crystal 9 meV per atom above its competing phases of other formulas, which is within the functional's error, so it is taken as level with them, which narrows the chemical potentials' range or fixes them.", "At a charge of −1 the defect can capture a hole from the valence-band top, which frees 1.93 eV. The atoms then move, by 2.8 amu^½ Å in mass-weighted distance, and give 0.23 eV to phonons, so the emission peaks at 1.70 eV. Of that relaxation, 0.06 eV is the correction for the cell's size, mostly for the ions' polarisation beyond it. The motion and its forces are only those within the cell. By the forces that set off that motion, the phonons' mean energy is 27 meV, and so the Huang–Rhys factor is 8.2. That makes the band 0.19 eV wide at half its height in the cold, and 0.27 eV at 300 K. The two states' parabolas cross 3.2 eV up, which is the classical barrier to capture without light. Any error in HSE06's gap passes into these energies. Stiff modes rule the phonons' mean energy, so the Huang–Rhys factor is a lower bound. In our tests in GaN, this method's emission peaks were 0.15 to 0.9 eV too low.", "That near the conduction-band bottom, and at so high a charge, (−1/−2) may not lie in the gap at all, given the error of the correction for the cell's size.", "With the Fermi level at the valence-band top, the formation energy is 2.69 eV at a charge of +1 and 13.51 eV at −4. By these runs those charges are never stable, and in a larger cell the defect may not keep −4.", "The size correction reaches 2.3 eV, so the energy at a charge of −3 is less sure. The level (+2/0) lies inside r²SCAN's own valence band, and would leave the gap if it moved with that edge to HSE06's. At a charge of −2 it has in effect become Cu on S's site beside a vacancy of Cu. No barrier to that change was calculated, so a plain vacancy may persist, with other levels. Only the nearest neighbours are listed, so longer bonds may be left out. HSE06 often makes so wide a gap too narrow, by a few tenths of an eV or, in the widest, by over 2 eV, so levels may lie further from one edge or both than is given, and one just inside the true gap may be missed. The edges' error also passes into the formation energies of charged states, and of those with a shallow or localised carrier."]}, "run_times": {"this_property": ["Our DFT code, r²SCAN single point (8 atoms, 72 k-points): 6 s on 4 vCPUs (AMD EPYC 9R45).", "Our DFT code, HSE06 single point with band energies (8 atoms, 75 k-points, bands at 3 k-points): 55 s on 16 vCPUs (AMD EPYC).", "Our DFT code, r²SCAN single point with band energies (8 atoms, 128 k-points, bands at 4 k-points): 11 s on 4 vCPUs (AMD EPYC).", "Our DFT code, r²SCAN DFPT Γ-point phonons, permittivity and Born charges with their ground state (8 atoms, 96 k-points, further k-points of its own for the field's response): 32 s on 16 vCPUs (AMD EPYC).", "pydefect, finite-size charge corrections, 24 runs: 2 to 3 s each on 4 vCPUs (AMD EPYC), summing to 60 s.", "Its runs, timed or not, include those on the perfect crystal, and any on an element, but not those behind its hull of competing phases."]}}